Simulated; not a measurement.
{"formula": "Na2SnGeP2", "space_group": "P3m1", "property": "effective masses", "method": {"name": "r²SCAN+rVV10 without spin–orbit coupling or phonons, as the bare bands' conductivity masses, averaged over each edge's carriers at 300 K", "program": "The DFT code and BoltzTraP2 26.3.1", "known_error": "In our tests against HSE06 with spin–orbit coupling, r²SCAN's mean masses were 8% off for the electrons of 12 semiconductors and 13% off for the holes of nine, which were mostly too light."}, "notes": ["A carrier's mass is the harmonic mean over directions.", "The distance to the next band is the least at one k-point, among the states within 0.1 eV of the edge.", "Coordinates of k are in the reciprocal axes of the conventional cell."], "caution": "The crystal's structure or ground state is in some doubt; see the notes after the results.", "structure": {"cell": {"a": 3.763, "c": 11.351}, "sites": [["Na", "1a", 0, 0, 0], ["Na", "1b", "1/3", "2/3", 0.4814], ["Sn", "1c", "2/3", "1/3", 0.7081], ["Ge", "1c", "2/3", "1/3", 0.2032], ["P", "1a", 0, 0, 0.3042], ["P", "1b", "1/3", "2/3", 0.8265]], "relaxed_in": "r²SCAN+rVV10", "starting_structure": "a calculated one from the Open Quantum Materials Database"}, "values": {"electron_mass_mₑ": 0.31, "electron_masses_by_direction_mₑ": {"in the ab plane": 0.25, "along c": 0.58}, "electron_density_of_states_mass_mₑ": 1.1, "effective_density_of_conduction_states_at_300_K_per_cm3": 3e+19, "conduction_bottom_at": "near k = (0.39, 0, 0.02)", "distance_to_the_next_conduction_band_eV": 0.76, "hole_mass_mₑ": 0.47, "hole_masses_by_direction_mₑ": {"in the ab plane": 3.4, "along c": 0.17}, "hole_density_of_states_mass_mₑ": 2.8, "effective_density_of_valence_states_at_300_K_per_cm3": 1.2e+20, "valence_top_at": "near k = (0.06, 0.06, 0)", "distance_to_the_next_valence_band_eV": 0.25}, "ground_state": {"method": "r²SCAN+rVV10", "program": "dft", "energy_above_hull_meV_per_atom": 20, "magnetic_order": "none"}, "notes_on_the_results": {"notes": ["The remaining notes are on the crystal's structure and ground state.", "At its size, the gap in r²SCAN+rVV10 is typically 20 to 40% too narrow, by our tests, and can be under half the real one."]}, "run_times": {"this_property": ["r²SCAN+rVV10 single point with band energies, 3 runs (6 atoms, 192 k-points): from 11 s (bands at 14 k-points) to 14 s (bands at 2 k-points) on 4 vCPUs (Intel Xeon), summing to 39 s.", "r²SCAN+rVV10 single point with band energies, 4 runs (6 atoms, 192 k-points): from 9 s (bands at 244 k-points) to 14 s (bands at 320 k-points) on 16 vCPUs (Intel Xeon), summing to 43 s.", "BoltzTraP2, band interpolation and Boltzmann transport (6 atoms, 4 bands, 508 irreducible k-points): 39 s on 4 vCPUs (AMD EPYC).", "Together these used 17 vCPU-minutes."]}}